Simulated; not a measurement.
{"film": "amorphous In–Ga–Zn oxide (In:Ga:Zn = 2:1:1)", "defect": "none", "method": "Plane-wave PAW DFT in VASP 6.6.1, with the potentials In_d, Ga_d_GW, Zn, O and H, at 450 eV, in a periodic amorphous cell of about 72 metal atoms, made self-consistent at the one k-point (¼, ¼, ¼). Each run begins with a rough one in PBEsol, which in a charged cell gives a BRMIX warning, as it starts from neutral atoms. Every run is a single point at a structure that r²SCAN relaxed in our DFT code, in a cell that a learned potential had quenched. r²SCAN and LAK are meta-GGAs, and HSE06 is a screened hybrid. A quadrupole coupling, as NMR sees it, is C_Q = eQV_zz/h, where V_zz is the largest principal value in size of the electric field gradient at the nucleus, with the atoms at rest and no spin. η is that tensor's asymmetry, from 0 to 1, and near 1 the sign of C_Q means little. Q is 2.85783 for ²H, −25.58 for ¹⁷O, 772 for ¹¹⁵In, 107 for ⁷¹Ga and 122 for ⁶⁷Zn, in mb (Pyykkö, Mol. Phys. 116, 1328, 2018), the last good to 8%. The cores are frozen, so their polarisation is left out. Semicore r²SCAN frees the s and p shells under the metals' d shells, with their _sv_GW potentials at 520 eV. In, Ga and Zn count as bonded to O within 2.65, 2.35 and 2.5 Å, and to H within 2.45, 2.2 and 2.25, and H to O within 1.3.", "film's_making": "The film is modelled by 8 cubic, periodic and stoichiometric cells of 171 atoms, with no surface and no hydrogen of their own. A learned potential cooled each from a melt, at 10 K/ps from 1,900 to 700 K, at no pressure. r²SCAN relaxed the cells to zero pressure, though a cube keeps a shear stress of about 1 GPa, and aged them: it put a vacancy (neutral, and +2) or a proton at each O, or a hydride beside each metal atom, relaxed, undid that and relaxed again, and kept any form that was over 0.04 eV lower with no O–O or metal–metal bond. A wider search can still find lower ones. A sputtered or ALD film isn't made so, and its structure may differ.", "known_errors": "Against PySCF's r²SCAN with all electrons in 11 small molecules, the gradients at In, Ga and Zn were on average 10 to 12% too small with the usual potentials, and 2 to 4% with semicore ones, which free the next s and p shells. With either they were about 4% too small at O, and 3% too large at H. In four cells of amorphous InGaZnO₄, semicore potentials raised In's by 10%, Ga's by 9% and Zn's by 4%. No value here is corrected for that. In five defects' cells with the usual potentials, a cutoff of 600 eV or four k-points moved an element's in r²SCAN by under 1% on average. No larger cell was tried, and no second code has repeated a film.", "lab_check": "Against seven measured couplings of Zn, Ga and O in crystalline oxides and hydroxides, r²SCAN's median miss was 20%, which misses our bar of 15%, LAK's 20% and HSE06's 18%. r²SCAN's were 20 to 26% too small at three Ga, 43% at the one Zn, and up to 17% too large at three O. With semicore potentials, which we tried afterwards, its median miss was 18%. We found none at In or H, or in a film.", "series": "Quadrupole couplings: perfect cells of amorphous In–Ga–Zn oxide (In:Ga:Zn = 2:1:1)", "cell": {"name": "cell 4", "atoms": "In36 Ga18 Zn18 O99", "side_Å": 13.0, "film's_density_g/cm³": 6.1}, "¹¹⁵In": {"columns": "the atom (and its neighbours), its shortest and longest bonds in Å, C_Q in MHz in r²SCAN, LAK, HSE06 and semicore r²SCAN, and η in r²SCAN", "rows": ["0 (6 O) 2.10 2.44 -178 -177 -187 -188 0.88", "1 (5 O) 2.04 2.33 200 200 211 220 0.77", "2 (6 O) 2.04 2.34 156 154 164 169 0.94", "3 (6 O) 2.11 2.44 -156 -154 -164 -171 0.78", "4 (6 O) 2.10 2.40 -84 -83 -90 -82 0.45", "5 (6 O) 2.05 2.32 202 200 213 214 0.67", "6 (6 O) 2.08 2.56 -188 -187 -201 -213 0.55", "7 (5 O) 2.09 2.28 209 207 220 238 0.40", "8 (5 O) 2.11 2.37 -210 -208 -221 -240 0.51", "9 (6 O) 2.11 2.39 -163 -161 -173 -178 0.94", "10 (5 O) 2.02 2.22 186 183 196 -192 0.94", "11 (6 O) 2.06 2.56 279 276 293 304 0.44", "12 (5 O) 2.08 2.24 356 351 373 401 0.68", "13 (6 O) 2.11 2.44 54 52 57 55 0.82", "14 (6 O) 2.03 2.40 304 302 318 325 0.66", "15 (5 O) 2.02 2.27 -198 -194 -208 -203 0.84", "16 (5 O) 2.07 2.31 -235 -233 -247 -255 0.65", "17 (5 O) 2.10 2.21 -195 -192 -207 -214 0.12", "18 (5 O) 2.04 2.36 -327 -325 -346 -357 0.88", "19 (6 O) 2.05 2.55 223 -219 234 243 0.98", "20 (5 O) 2.07 2.28 -194 -193 -207 -211 0.55", "21 (5 O) 2.04 2.21 243 240 256 278 0.81", "22 (6 O) 2.08 2.64 -242 -241 -256 -257 0.23", "23 (6 O) 2.10 2.23 -102 -102 -107 -110 0.93", "24 (6 O) 2.10 2.38 214 212 225 235 0.87", "25 (6 O) 2.06 2.42 -277 -275 -292 -302 0.66", "26 (5 O) 2.06 2.35 -285 -283 -302 -316 0.55", "27 (6 O) 2.09 2.45 -164 -160 -175 -163 0.48", "28 (6 O) 2.12 2.41 133 132 138 150 0.95", "29 (6 O) 2.05 2.63 -210 -210 -223 -235 0.62", "30 (5 O) 2.11 2.18 270 266 285 300 0.61", "31 (5 O) 2.07 2.25 -128 -125 -136 -150 0.59", "32 (6 O) 2.11 2.30 168 164 178 192 0.78", "33 (5 O) 2.07 2.40 345 338 364 388 0.91", "34 (5 O) 2.05 2.48 -297 -294 -312 -324 0.65", "35 (6 O) 2.06 2.21 -153 -153 -161 -156 0.48"], "mean_size_of_C_Q_MHz": {"all": {"r²SCAN": 209, "LAK": 207, "HSE06": 220, "semicore r²SCAN": 229}, "the 16 with 5 O": {"r²SCAN": 242, "LAK": 239, "HSE06": 256, "semicore r²SCAN": 268}, "the 20 with 6 O": {"r²SCAN": 182, "LAK": 181, "HSE06": 192, "semicore r²SCAN": 197}}}, "⁷¹Ga": {"columns": "the atom (and its neighbours), its shortest and longest bonds in Å, C_Q in MHz in r²SCAN, LAK, HSE06 and semicore r²SCAN, and η in r²SCAN", "rows": ["36 (4 O) 1.83 1.91 17.4 17.4 18.1 19.4 0.80", "37 (6 O) 1.87 2.13 -15.9 -16.2 -16.4 -17.4 0.70", "38 (4 O) 1.82 1.87 9.6 9.7 9.8 11.0 0.35", "39 (5 O) 1.90 2.02 11.5 11.7 11.7 12.2 0.32", "40 (5 O) 1.85 2.28 24.0 24.1 24.5 25.7 0.41", "41 (5 O) 1.83 2.00 12.5 12.5 12.9 13.2 0.91", "42 (4 O) 1.82 1.90 21.0 21.0 21.8 23.2 0.63", "43 (5 O) 1.88 2.02 15.0 15.1 15.3 16.9 0.69", "44 (4 O) 1.81 1.89 13.4 13.5 13.8 14.8 0.41", "45 (4 O) 1.84 1.91 12.2 12.1 12.6 13.5 0.71", "46 (4 O) 1.82 1.88 5.9 5.8 6.1 6.3 0.89", "47 (5 O) 1.86 2.03 -6.3 -6.4 -6.7 -6.7 0.45", "48 (4 O) 1.82 1.85 -7.5 -7.5 -7.8 -8.3 0.45", "49 (4 O) 1.85 1.93 14.4 14.4 15.0 15.6 0.65", "50 (5 O) 1.87 2.03 -6.1 -6.1 -6.3 -6.3 0.80", "51 (4 O) 1.82 1.89 8.5 8.6 8.9 9.8 0.37", "52 (4 O) 1.80 1.89 -19.1 -19.1 -19.8 -20.9 0.64", "53 (4 O) 1.80 1.94 -30.1 -30.4 -31.7 -32.9 0.67"], "mean_size_of_C_Q_MHz": {"all": {"r²SCAN": 13.9, "LAK": 14.0, "HSE06": 14.4, "semicore r²SCAN": 15.2}, "the 11 with 4 O": {"r²SCAN": 14.5, "LAK": 14.5, "HSE06": 15.0, "semicore r²SCAN": 16.0}, "the 6 with 5 O": {"r²SCAN": 12.6, "LAK": 12.6, "HSE06": 12.9, "semicore r²SCAN": 13.5}}}, "⁶⁷Zn": {"columns": "the atom (and its neighbours), its shortest and longest bonds in Å, C_Q in MHz in r²SCAN, LAK, HSE06 and semicore r²SCAN, and η in r²SCAN", "rows": ["54 (4 O) 1.88 2.01 -24.2 -24.4 -25.8 -25.1 0.54", "55 (4 O) 1.91 2.14 -24.1 -24.4 -25.2 -25.3 0.88", "56 (4 O) 1.94 2.05 24.5 25.1 25.1 24.8 0.65", "57 (4 O) 1.95 2.03 -19.2 -19.7 -19.9 -20.4 0.71", "58 (4 O) 1.92 2.04 -19.2 -19.5 -20.1 -20.9 0.09", "59 (4 O) 1.86 2.00 -23.8 -23.9 -24.9 -23.4 0.89", "60 (4 O) 1.92 2.14 21.2 21.6 21.7 22.0 0.65", "61 (5 O) 2.01 2.34 4.9 5.1 5.1 4.3 0.40", "62 (5 O) 1.96 2.42 34.0 34.6 34.1 36.1 0.17", "63 (5 O) 1.98 2.26 -13.8 -14.0 -14.1 -14.1 0.58", "64 (5 O) 1.98 2.20 -19.3 -19.8 -20.0 -19.7 0.89", "65 (4 O) 1.89 2.20 27.9 28.6 28.6 28.8 0.83", "66 (4 O) 1.88 2.00 16.1 16.5 16.6 16.6 0.76", "67 (5 O) 1.97 2.09 21.5 22.0 21.6 21.9 0.46", "68 (5 O) 1.93 2.45 -21.1 -21.5 -21.8 -21.9 0.54", "69 (4 O) 1.92 1.99 -4.8 -4.9 -5.2 4.4 0.81", "70 (4 O) 1.91 2.05 31.4 31.9 31.6 32.4 0.62", "71 (4 O) 1.94 2.07 -19.8 -20.0 -20.5 -20.7 0.69"], "mean_size_of_C_Q_MHz": {"all": {"r²SCAN": 20.6, "LAK": 21.0, "HSE06": 21.2, "semicore r²SCAN": 21.3}, "the 12 with 4 O": {"r²SCAN": 21.4, "LAK": 21.7, "HSE06": 22.1, "semicore r²SCAN": 22.1}, "the 6 with 5 O": {"r²SCAN": 19.1, "LAK": 19.5, "HSE06": 19.4, "semicore r²SCAN": 19.7}}}, "¹⁷O": {"columns": "the atom (and its neighbours), its shortest and longest bonds in Å, C_Q in MHz in r²SCAN, LAK, HSE06 and semicore r²SCAN, and η in r²SCAN", "rows": ["72 (In3Ga) 1.83 2.33 -2.49 -2.36 -2.58 -2.50 0.65", "73 (InGa2Zn) 1.88 2.56 -2.76 -2.69 -2.86 -2.77 0.71", "74 (In2GaZn) 1.84 2.21 -2.59 -2.49 -2.71 -2.60 0.36", "75 (In3) 2.03 2.16 5.51 4.98 5.87 5.51 0.20", "76 (GaZn3) 1.88 2.20 3.45 3.18 3.60 3.44 0.87", "77 (In2Zn2) 1.98 2.31 -1.33 1.21 -1.50 -1.34 0.96", "78 (In2Zn2) 1.95 2.30 2.37 2.30 2.45 2.37 0.48", "79 (In2Ga) 1.87 2.25 4.60 4.38 4.78 4.60 0.43", "80 (In2Ga) 1.83 2.14 6.30 5.87 6.55 6.30 0.51", "81 (In3) 2.07 2.19 4.04 3.62 4.39 4.03 0.12", "82 (InZn4) 2.00 2.42 1.74 1.59 1.84 1.73 0.50", "83 (In2Ga) 1.85 2.26 5.28 4.92 5.53 5.31 0.30", "84 (In2Zn2) 1.96 2.18 1.72 1.63 1.82 1.71 0.50", "85 (In2Ga) 1.96 2.11 -3.52 -3.46 -3.56 -3.49 0.91", "86 (In4) 2.14 2.55 2.76 2.54 2.96 2.77 0.72", "87 (In3) 2.07 2.12 -3.71 -3.52 -3.87 -3.69 0.85", "88 (InGa2) 1.82 2.14 5.77 5.41 5.97 5.78 0.21", "89 (InGaZn2) 1.83 2.56 -3.04 -2.95 -3.11 -3.04 0.95", "90 (In4) 2.10 2.28 3.72 3.48 3.92 3.71 0.33", "91 (In2GaZn) 1.87 2.63 3.88 3.75 3.96 3.87 0.94", "92 (In2Ga2Zn) 1.97 2.45 2.82 2.82 -2.80 2.82 0.98", "93 (InGaZn) 1.87 2.10 3.64 3.37 3.83 3.64 0.21", "94 (In2Ga2) 1.88 2.51 2.72 -2.61 2.79 2.72 0.98", "95 (In2GaZn) 1.85 2.31 -2.14 -2.03 -2.25 -2.16 0.94", "96 (In2Zn) 1.88 2.19 4.82 4.59 4.95 4.81 0.47", "97 (In2GaZn) 1.82 2.26 4.52 4.36 4.64 4.51 0.36", "98 (In3Zn) 1.96 2.30 -2.25 -2.08 -2.42 -2.23 0.30", "99 (InGaZn2) 1.84 2.64 -4.23 -4.03 -4.38 -4.24 0.28", "100 (InGa2Zn) 1.86 2.36 -2.95 -2.84 -3.04 -2.95 0.36", "101 (In2Ga) 1.89 2.19 4.97 4.66 5.16 4.98 0.96", "102 (InGa2) 1.82 2.19 4.17 3.91 4.38 4.18 0.56", "103 (In2Zn2) 1.89 2.19 1.58 1.35 1.75 1.58 0.42", "104 (In4) 2.13 2.22 1.41 1.36 1.47 1.41 0.81", "105 (In2GaZn) 1.94 2.23 1.96 1.89 2.00 1.94 0.50", "106 (In2Zn) 1.94 2.14 5.32 4.94 5.57 5.32 0.37", "107 (In3Ga) 2.01 2.27 -1.96 -1.95 -2.02 -1.95 0.92", "108 (In2Ga) 1.86 2.15 5.15 4.80 5.42 5.15 0.51", "109 (InGaZn2) 1.84 2.38 2.22 2.09 2.29 2.21 0.78", "110 (Ga2Zn) 1.84 2.02 5.28 4.89 5.48 5.29 0.05", "111 (In2Ga) 1.86 2.14 5.54 5.08 5.83 5.54 0.17", "112 (Ga2Zn2) 1.89 2.05 -2.77 -2.68 -2.82 -2.77 0.97", "113 (In2Zn2) 1.94 2.12 -2.64 -2.38 -2.90 -2.64 0.25", "114 (In3Zn) 2.01 2.27 1.21 1.10 1.31 1.21 0.86", "115 (In2Zn2) 2.04 2.15 -3.71 3.51 -3.87 -3.68 0.99", "116 (InGa2) 1.80 2.02 4.64 4.25 4.89 4.64 0.80", "117 (In2Ga) 1.83 2.18 3.94 3.58 4.19 3.95 0.78", "118 (In3Ga) 1.91 2.22 3.66 3.47 3.81 3.67 0.30", "119 (InGa2) 1.82 2.20 4.61 4.30 4.81 4.63 0.95", "120 (In2Zn2) 2.00 2.19 3.03 2.90 3.15 3.01 0.56", "121 (In2Ga) 1.81 2.22 4.78 4.40 5.05 4.80 0.39", "122 (In2Zn) 1.96 2.09 5.19 4.87 5.38 5.17 0.39", "123 (InGaZn) 1.84 2.15 5.14 4.73 5.34 5.15 0.49", "124 (In3Ga) 1.86 2.37 1.67 1.49 1.77 1.66 0.97", "125 (In3) 2.04 2.10 4.25 3.95 4.51 4.24 0.66", "126 (In2Zn2) 2.03 2.25 3.04 2.81 3.20 3.03 0.82", "127 (In3) 2.06 2.15 5.48 5.05 5.77 5.47 0.45", "128 (In2Zn) 1.94 2.11 -5.38 -5.01 -5.71 -5.38 0.88", "129 (In4) 2.15 2.45 2.72 2.49 2.91 2.73 0.58", "130 (In2GaZn) 1.88 2.21 3.13 2.96 3.21 3.11 0.33", "131 (In3) 2.02 2.16 4.48 3.93 4.85 4.48 0.16", "132 (InGaZn2) 1.87 2.09 3.69 3.54 3.82 3.69 0.26", "133 (In2Zn) 1.88 2.12 4.03 3.66 4.30 4.03 0.10", "134 (In2GaZn) 1.93 2.42 -1.94 -1.81 -2.11 -1.93 0.88", "135 (In3Zn) 2.00 2.44 -2.55 -2.43 -2.70 -2.54 0.46", "136 (InGa2) 1.83 2.12 3.95 3.79 4.10 3.97 0.65", "137 (InGaZn) 1.83 2.11 -4.50 -4.27 -4.71 -4.50 0.65", "138 (In3Zn) 1.97 2.48 -2.61 -2.42 -2.80 -2.61 0.61", "139 (InGa3) 2.00 2.14 2.10 1.98 2.20 2.10 0.56", "140 (InGaZn) 1.90 2.07 5.97 5.55 6.24 5.97 0.40", "141 (In2Zn) 1.89 2.13 2.93 2.65 3.13 2.94 0.50", "142 (In2GaZn) 1.93 2.28 2.55 2.45 2.69 2.54 0.55", "143 (In3Ga) 1.82 2.35 -3.40 -3.23 -3.53 -3.41 0.63", "144 (In2GaZn) 2.02 2.22 -1.19 -1.02 -1.39 -1.17 0.87", "145 (InGa2) 1.89 2.05 3.88 3.64 4.07 3.88 0.40", "146 (In2GaZn) 1.80 2.53 4.24 4.00 4.40 4.24 0.67", "147 (InGaZn2) 1.83 2.19 -0.92 -0.78 -1.00 -0.92 0.86", "148 (In3Ga) 1.95 2.44 3.10 2.84 3.30 3.10 0.49", "149 (In2Ga2) 1.91 2.40 1.18 1.08 1.29 1.18 0.79", "150 (GaZn3) 1.89 2.04 -2.99 -2.88 -3.10 -3.00 0.30", "151 (Ga2Zn) 1.86 1.95 4.51 4.37 4.58 4.51 0.31", "152 (In2Ga) 1.86 2.40 5.41 5.08 5.65 5.41 0.75", "153 (In4) 2.11 2.28 2.48 -2.26 2.70 2.47 0.98", "154 (In3Ga) 1.93 2.44 -1.79 -1.71 -1.86 -1.80 0.73", "155 (InGa2Zn) 1.94 2.39 -1.44 -1.32 -1.54 -1.44 0.50", "156 (In2Ga) 1.91 2.15 5.89 5.41 6.19 5.89 0.59", "157 (In2Zn2) 1.95 2.34 1.29 1.20 1.37 1.28 0.41", "158 (In3Ga) 2.07 2.21 2.87 2.71 2.99 2.86 0.73", "159 (In4) 2.16 2.40 -2.42 -2.36 -2.53 -2.40 0.41", "160 (In3) 2.04 2.06 4.81 4.32 5.15 4.79 0.37", "161 (In2Ga2) 1.99 2.21 -1.39 -1.36 -1.45 -1.38 0.88", "162 (In2Ga) 1.92 2.11 4.62 4.27 4.90 4.63 0.46", "163 (In2Zn) 1.92 2.11 4.04 3.77 4.24 4.04 0.80", "164 (In2Ga) 1.82 2.08 3.66 3.36 3.85 3.66 0.87", "165 (In3Zn) 2.08 2.25 -2.65 -2.46 -2.82 -2.63 0.43", "166 (In2Zn2) 1.86 2.22 -1.99 -1.75 -2.21 -2.00 0.80", "167 (In4) 2.11 2.32 3.95 3.74 4.08 3.93 0.28", "168 (In2Zn2) 1.94 2.10 1.67 1.51 1.85 1.68 0.69", "169 (Ga2Zn) 1.87 2.05 4.68 4.36 4.88 4.68 0.51", "170 (In2GaZn) 1.91 2.16 0.44 0.42 0.43 0.42 0.62"], "mean_size_of_C_Q_MHz": {"all": {"r²SCAN": 3.39, "LAK": 3.17, "HSE06": 3.55, "semicore r²SCAN": 3.39}, "the 40 with 3 metals": {"r²SCAN": 4.71, "LAK": 4.37, "HSE06": 4.94, "semicore r²SCAN": 4.71}, "the 57 with 4 metals": {"r²SCAN": 2.5, "LAK": 2.35, "HSE06": 2.63, "semicore r²SCAN": 2.5}}}, "run_times": ["r²SCAN ground state, with core levels and field gradients, in VASP (171 atoms): 772 s on 16 vCPUs (AMD EPYC).", "LAK ground state, with core levels and field gradients, in VASP (171 atoms): 632 s on 16 vCPUs (AMD EPYC).", "HSE06 ground state, with core levels and field gradients, in VASP (171 atoms): 4,380 s on 16 vCPUs (AMD EPYC).", "semicore r²SCAN ground state, with core levels and field gradients, in VASP (171 atoms): 2,564 s on 16 vCPUs (AMD EPYC)."]}